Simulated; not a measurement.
{"formula": "Pd2OCl2", "space_group": "I4_1/amd", "property": "electric field gradients and quadrupole couplings", "method": {"name": "r²SCAN", "program": "dft", "known_error": "In our tests on 74 crystals, 83 quadrupole couplings of various elements lay typically 10% from the measured ones, and within 25% four times in five, though small ones can be far off."}, "notes": ["The gradients are for atoms at rest. Vzz is the tensor's principal value of largest size. A coupling is the size of eQVzz/h, for the isotope's tabulated quadrupole moment Q (Stone, IAEA, INDC(NDS)-0833, 2021)."], "caution": "The crystal's structure or ground state is in some doubt; see the notes after the results.", "values": {"sites": {"Pd": {"Vzz_1e21_V_per_m2": null}, "O": {"Vzz_1e21_V_per_m2": -0.159, "asymmetry": 0.0, "isotope": "17O", "quadrupole_coupling_size_MHz": 0.099, "highest_NQR_line_MHz": 0.03}, "Cl": {"Vzz_1e21_V_per_m2": -18.0, "asymmetry": 0.01, "Vzz_axis": "at right angles to c", "isotope": "35Cl", "quadrupole_coupling_size_MHz": 35.6, "highest_NQR_line_MHz": 17.8}}}, "structure": {"origin_choice": 2, "cell": {"a": 6.368, "c": 9.879}, "sites": [["Pd", "8c", 0, 0, 0], ["O", "4a", 0, 0.75, 0.125], ["Cl", "8e", 0, 0.25, 0.1735]], "relaxed_in": "r²SCAN", "starting_structure": "a calculated one from the Materials Project"}, "ground_state": {"method": "r²SCAN", "program": "dft", "energy_above_hull_meV_per_atom": 26, "magnetic_order": "none"}, "notes_on_the_results": {"notes": ["In 10²¹ V/m², Vzz comes out as −18.7 (asymmetry 0.74) at Pd. That isn't given as a value, since it's what is left of large parts that cancel, on which our codes have disagreed.", "Among the atoms of Cl, Vzz lies along 2 different directions.", "By Löwdin's projections, Cl's p orbital along the axis of Vzz holds 1.98 electrons, and the two across it 1.70 each on average. These counts move charge from anions to cations, so they compare only between sites with like neighbours, and to about 0.03 electron. In our tests such counts followed large changes of a gradient, but not always those of about 10%.", "The remaining notes are on the crystal's structure and ground state.", "In our tests on compounds of Rh, Ir, Pd, Pt or Au with oxygen or a halogen, so narrow a gap in r²SCAN was typically 45 to 65% narrower than HSE06's, which may itself be too wide."]}, "run_times": {"this_property": ["r²SCAN single point with electric field gradients (10 atoms, 200 k-points): 9 s on 4 vCPUs (AMD EPYC).", "r²SCAN single point (10 atoms, 200 k-points): 13 s on 4 vCPUs (AMD EPYC).", "Together these used 88 vCPU-seconds."]}}